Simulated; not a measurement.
{"formula": "Ti4Ru5Ge", "space_group": "P4/mmm", "property": "plasma frequency and Fermi velocity", "method": {"name": "r²SCAN", "program": "The DFT code and BoltzTraP2 26.3.1", "known_error": "In our tests on 28 metals, its plasma frequencies missed the measured ones by 13% in the median and were mostly too high, most of all in the magnets Fe and FeSn, at 1.7 and 2.6 times the measured."}, "notes": ["BoltzTraP2 interpolated the bands from 2384 irreducible k-points. The sums over the Fermi surface are at 300 K, without spin–orbit coupling. The plasma frequency is Drude's, unscreened. All electrons are taken to have one mean free path λ, which isn't calculated. Correlations that make electrons heavier are left out."], "structure": {"cell": {"a": 3.062, "c": 15.163}, "sites": [["Ti", "2g", 0, 0, 0.1009], ["Ti", "2g", 0, 0, 0.3033], ["Ru", "1c", 0.5, 0.5, 0], ["Ru", "2h", 0.5, 0.5, 0.2024], ["Ru", "2h", 0.5, 0.5, 0.404], ["Ge", "1b", 0, 0, 0.5]], "relaxed_in": "r²SCAN", "starting_structure": "a calculated one from the Alexandria database"}, "values": {"plasma_frequency_eV": 3.36, "rms_fermi_velocity_1e5_m_per_s": 6.26, "resistivity_times_mean_free_path_1e-16_ohm_m2": 29.1, "lowest_plasma_frequency_eV": 0.97, "highest_plasma_frequency_eV": 4.06, "resistivity_times_mean_free_path_along_best_axis_1e-16_ohm_m2": 20.1, "resistivity_times_mean_free_path_along_worst_axis_1e-16_ohm_m2": 301}, "ground_state": {"method": "r²SCAN", "program": "dft", "energy_above_hull_meV_per_atom": 67, "magnetic_order": "none"}, "notes_on_the_results": {"notes": ["The plasma frequency is 4.06 eV in the ab plane and 0.97 along c, with a root mean square of 3.36. On their own k-mesh, these sums have 0.16 states per eV and atom at the Fermi level.", "The resistivity times λ is 20.1 × 10⁻¹⁶ Ω m² in the ab plane and 301 along c, with a harmonic mean of 29.1."]}, "run_times": {"this_property": ["r²SCAN single point with band energies (10 atoms, 324 k-points, bands at 63 k-points): 11 s on 4 vCPUs (Intel Xeon).", "r²SCAN single point with band energies, 9 runs (10 atoms, 324 k-points): from 8 s (bands at 144 k-points) to 20 s (bands at 1,192 k-points) on 16 vCPUs (AMD EPYC), summing to 2.2 min.", "BoltzTraP2, band interpolation and Boltzmann transport, 5 runs (10 atoms): from 4 s (6 bands, 63 irreducible k-points) to 41 s (8 bands, 2,384 irreducible k-points) on 4 vCPUs (AMD EPYC), summing to 61 s.", "Together these used 41 vCPU-minutes."]}}